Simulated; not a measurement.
{"formula": "Cs6MgBr8", "space_group": "Fm-3m", "property": "electric field gradients and quadrupole couplings", "method": {"name": "r²SCAN+rVV10", "program": "dft", "known_error": "In our tests on 74 crystals, 83 quadrupole couplings of various elements lay typically 10% from the measured ones, and within 25% four times in five, though small ones can be far off."}, "notes": ["The gradients are for atoms at rest. Vzz is the tensor's principal value of largest size. A coupling is the size of eQVzz/h, for the isotope's tabulated quadrupole moment Q (Stone, IAEA, INDC(NDS)-0833, 2021). A site's number counts its element's sites in the structure's order.", "The remaining notes are on the crystal's structure and ground state.", "The gap of a halide in r²SCAN+rVV10 is typically 25 to 35% too narrow, by our tests."], "values": {"sites": {"Cs": {"Vzz_1e21_V_per_m2": 7.7, "asymmetry": 0.62, "isotope": "133Cs", "quadrupole_coupling_size_MHz": 0.639, "highest_NQR_line_MHz": 0.131}, "Mg": {"Vzz_1e21_V_per_m2": 0.0}, "Br1": {"Vzz_1e21_V_per_m2": 0.0}, "Br2": {"Vzz_1e21_V_per_m2": 10.0, "asymmetry": 0.0, "Vzz_axis": "along ⟨100⟩ (towards a neighbouring Mg)", "isotope": "79Br", "quadrupole_coupling_size_MHz": 74.8, "highest_NQR_line_MHz": 37.4}}}, "structure": {"cell": {"a": 14.122}, "sites": [["Cs", "24d", 0, 0.25, 0.25], ["Mg", "4a", 0, 0, 0], ["Br", "8c", 0.25, 0.25, 0.25], ["Br", "24e", 0.1944, 0, 0]], "relaxed_in": "r²SCAN+rVV10", "starting_structure": "a calculated one, made by putting other elements into a structure from the Materials Project or the Crystallography Open Database and relaxing it with the learned potential PET-OMat"}, "ground_state": {"method": "r²SCAN+rVV10", "program": "dft", "energy_above_hull_meV_per_atom": 78, "magnetic_order": "none"}, "notes_on_the_results": {"notes": ["By Löwdin's projections, Br2's p orbital along the axis of Vzz holds 1.85 electrons, and the two across it 1.85 each on average. These counts move charge from anions to cations, so they compare only between sites with like neighbours, and to about 0.03 electron. In our tests an imbalance of under 0.2 electron followed the gradient poorly."]}, "run_times": {"this_property": ["r²SCAN+rVV10 single point with electric field gradients (15 atoms, 4×4×4 k-mesh): 42 s on 4 vCPUs (Intel Xeon).", "r²SCAN+rVV10 single point (15 atoms, 4×4×4 k-mesh): 52 s on 4 vCPUs (Intel Xeon).", "Together these used 6.3 vCPU-minutes."]}}